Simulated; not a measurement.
{"formula": "LaPdPtIn", "space_group": "P-3m1", "property": "plasma frequency and Fermi velocity", "method": {"name": "r²SCAN", "program": "The DFT code and BoltzTraP2 26.3.1", "known_error": "In our tests on 28 metals, its plasma frequencies missed the measured ones by 13% in the median and were mostly too high, most of all in the magnets Fe and FeSn, at 1.7 and 2.6 times the measured."}, "notes": ["BoltzTraP2 interpolated the bands from 984 irreducible k-points. The sums over the Fermi surface are at 300 K, without spin–orbit coupling. The plasma frequency is Drude's, unscreened. All electrons are taken to have one mean free path λ, which isn't calculated. Correlations that make electrons heavier are left out."], "values": {"plasma_frequency_eV": 4.48, "rms_fermi_velocity_1e5_m_per_s": 6.01, "resistivity_times_mean_free_path_1e-16_ohm_m2": 15.7, "lowest_plasma_frequency_eV": 3.16, "highest_plasma_frequency_eV": 5.01, "resistivity_times_mean_free_path_along_best_axis_1e-16_ohm_m2": 12.9, "resistivity_times_mean_free_path_along_worst_axis_1e-16_ohm_m2": 28.1}, "structure": {"cell": {"a": 4.645, "c": 9.461}, "sites": [["La", "2d", "1/3", "2/3", 0.2441], ["Pd", "2d", "1/3", "2/3", 0.5721], ["Pt", "2d", "1/3", "2/3", 0.914], ["In", "1a", 0, 0, 0], ["In", "1b", 0, 0, 0.5]], "relaxed_in": "r²SCAN", "starting_structure": "a calculated one from the Open Quantum Materials Database"}, "ground_state": {"method": "r²SCAN", "program": "dft", "energy_above_hull_meV_per_atom": 17, "magnetic_order": "none"}, "notes_on_the_results": {"notes": ["The plasma frequency is 5.01 eV in the ab plane and 3.16 along c, with a root mean square of 4.48. On their own k-mesh, these sums have 0.47 states per eV and atom at the Fermi level.", "The resistivity times λ is 12.9 × 10⁻¹⁶ Ω m² in the ab plane and 28.1 along c, with a harmonic mean of 15.7."]}, "run_times": {"this_property": ["r²SCAN single point with band energies (8 atoms, 375 k-points, bands at 58 k-points): 10 s on 4 vCPUs (AMD EPYC).", "r²SCAN single point with band energies, 6 runs (8 atoms, 375 k-points): from 8 s (bands at 396 k-points) to 27 s (bands at 984 k-points) on 16 vCPUs, summing to 80 s.", "BoltzTraP2, band interpolation and Boltzmann transport, 4 runs (8 atoms): from 7 s (6 bands, 136 irreducible k-points) to 16 s (6 bands, 984 irreducible k-points) on 4 vCPUs (AMD EPYC), summing to 39 s.", "Together these used 25 vCPU-minutes."]}}